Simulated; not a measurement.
{"fragment": "Cu(cyclo[CH2CH2CHCHCH2CHCHCH])(hfac)", "formula": "CuC13H12O2F6", "abbreviations": {"hfac": "hexafluoroacetylacetonate, C5HO2F6"}, "face": "η₂-CuAl(001)", "about": "Part of a network of reactions for the thermal atomic layer deposition of CuAl on itself. The slab was cut from the crystal at rev-vdW-DF2's lattice (a = 12.064, b = 4.085, c = 6.914 Å), and is 11.3 Å thick, with its lowest 70% of atoms held and Al and Cu outermost. That cell is monoclinic, with β = 124.9°. In rev-vdW-DF2 it had the lowest surface energy of 43 endings of 6 low-index faces that aren't polar, each in its smallest cell, at chemical potentials midway between those of the film's equilibria with its two neighbouring solids. In rev-vdW-DF2's tests of this slab with Cl, CO and an adatom, a finer k-mesh than the energies' moved an energy of adsorption by up to 0.02 eV (1.6%), a wider cell (where the site was the same) by 0.01 eV (1.1%), and more held layers by 0.05 eV (3.6%), where the percentages are of those energies' mean size. The film is taken to be this form of the crystal, though it may grow in another, or be amorphous.", "method": "Plane-wave PAW DFT. rev-vdW-DF2 made the structures and vibrations, from starts that learned potentials proposed, and r²SCAN+rVV10, optB88-vdW and RPBE are single points on those structures. optB88-vdW is close kin to rev-vdW-DF2, so their agreement shows little, and RPBE has no dispersion, so it binds large fragments too weakly. A star marks what is adsorbed. Each fragment is alone in its cell on a clean face, where a film that grows is crowded and rough. Energies are electronic, with no zero-point energy unless they say so. The slab is Al72Cu66, with its lowest 96 atoms held, in a cell of 1.48 nm² by 30 Å, with a dipole correction. Its k-mesh is 2×2 shifted for structures and 3×3 shifted for energies, which are extrapolated from a Gaussian smearing of 0.2 eV. Each energy had a search for lower electronic states. rev-vdW-DF2's also tested for a magnet, and the other methods have spin only where it found one. Free molecules and solids were relaxed in rev-vdW-DF2 too, in cells and meshes of their own, and each method has one cutoff for them and the slab. Atoms count as bonded within 1.22 times the sum of their covalent radii plus 0.1 Å, and hollows of different stacking aren't told apart. Wavenumbers are with the slab held still, so by the reduced mass the stretch of a bond to one of its atoms is too low, by up to about half where that atom is much the lighter.", "search": "The learned potential PET-MAD relaxed 112 starts, which were made by docking it at random sites. It then tried 96 changes to the lowest. Another learned potential relaxed 144 more starts. DFT relaxed 4 of the proposed structures.", "known_errors": ["Against 9 binding energies of H, O and small molecules on Ru, Rh and Ir, derived from measurements, the mean absolute error was 0.33 eV (29% of the mean size) in rev-vdW-DF2, 0.49 (43%) in r²SCAN+rVV10, 0.33 (29%) in optB88-vdW and 0.29 (25%) in RPBE. In rev-vdW-DF2, all of them were too strong. RPBE's error is mostly that of NH₃ and two alkanes, which it binds too weakly or not at all. In rev-vdW-DF2, 7 differences between them of over 0.2 eV (0.61 on average) were 25% off, and 100% had the right sign. So rev-vdW-DF2 missed our pass mark (0.2 eV and 25%, with differences under 50% off and 85% right in sign). Trends between faces are barely tested. No measured case had a halogen, a precursor or a large ligand, or was on Mo or a compound.", "In all 26 whole reactions that were checked against tabulated enthalpies (of metal halides, carbonyls and RuO₄), all four methods put the way from the gaseous precursor to the film too far uphill, by a mean 1.6 to 1.9 eV a molecule (47% to 57% of the mean size). Their spread doesn't show this error, and how it's shared among the steps is unknown.", "A random 75 early fragments were searched again, about three times as hard and from another seed. In rev-vdW-DF2 that found a state over 0.1 eV lower (3% of a mean formation energy) in 6 of them, by at most 0.8 eV. The larger ones among them had had about 50 to 65 starts on PET-MAD, where later ones have 112."], "first_starts_that_became_something_else_on_PET-MAD": {"Cu(cyclo[CH2CH2CHCHCH2CHCHCH])(CF2C(O)CHC(CF3)O)* + F*": 22, "Cu(cyclo[CH2CH2CHCHCH2CHCHCH])* + hfac*": 18, "Cu(cyclo[CH2CH2CHCHCH2CHCHCH])* + CF2C(O)CHC(CF3)O* + F*": 5, "Cu(hfac)* + cyclo[CH2CH2CHCHCH2CHCHCH]*": 1, "others": 4}, "formation_energy_eV": {"reaction": "Cu(solid) + 13 CH4(g) + 2 H2O(g) + 6 HF(g) → Cu(cyclo[CH2CH2CHCHCH2CHCHCH])(hfac)* + 25 H2(g)", "rev-vdW-DF2": 14.58, "r²SCAN+rVV10": 16.16, "optB88-vdW": 13.79, "RPBE": 20.03, "range": "6.24 eV, 39% of their mean size (2.37 eV without RPBE)", "signs": "agree"}, "in_rev-vdW-DF2": {"bonded": "Cu to 3 Al and 2 Cu; C to 1 Al (×2); O to 1 Al (×2)", "bonds_to_the_slab_Å": {"Cu1–Cu(s)": [2.43, 2.68], "Cu1–Al(s)": [2.5, 2.7, 2.99], "C4–Al(s)": [2.12], "O21–Al(s)": [1.84], "C25–Al(s)": [2.18], "O26–Al(s)": [1.77]}, "own_bonds_Å": {"C2–C4": 1.45, "C4–C6": 1.54, "C6–C9": 1.51, "C9–C11": 1.35, "C11–C13": 1.5, "C13–C16": 1.53, "Cu1–C19": 2.2, "C2–C19": 1.39, "C16–C19": 1.52, "Cu1–O21": 2.13, "O21–C22": 1.37, "C22–C23": 1.35, "C23–C25": 1.49, "C25–O26": 1.42, "C25–C27": 1.52, "C27–F28": 1.37, "C27–F29": 1.36, "C27–F30": 1.36, "C22–C31": 1.51, "C31–F32": 1.36, "C31–F33": 1.35, "C31–F34": 1.37}, "bader_charge_e": -2.81, "bader_charges_e": {"Cu1": 0.15, "C2": -0.05, "C4": -0.48, "C6": 0.05, "C9": -0.07, "C11": -0.06, "C13": 0.04, "C16": 0.06, "C19": -0.14, "O21": -1.32, "C22": 0.53, "C23": -0.02, "C25": 0.08, "O26": -1.31, "C27": 1.67, "F28": -0.67, "F29": -0.62, "F30": -0.64, "C31": 1.7, "F32": -0.62, "F33": -0.63, "F34": -0.65}, "work_function_eV": {"clean": 4.1, "with_it": 4.33}, "d_band_centre_of_the_bonded_atoms_when_clean_eV": -3.58, "largest_move_of_a_slab_atom_Å": 0.6, "poses_and_their_eV_above_it_on_the_structures_mesh": [["Cu to 3 Al and 2 Cu; C to 1 Al (×2); O to 1 Al (×2)", 0.0], ["Cu to 2 Al and 2 Cu; C to 1 Al (×2); O to 1 Al (×2)", 0.06], ["Cu to 3 Al and 2 Cu; C to 1 Al (×2); O to 1 Al (×2)", 0.24]], "structure_Å": "Cu1 0.00 0.00 1.46; C2 2.46 0.32 2.67; H3 2.47 1.38 2.38; C4 3.70 -0.36 2.36; H5 4.52 0.38 2.40; C6 4.13 -1.63 3.11; H7 4.01 -1.47 4.20; H8 5.21 -1.74 2.95; C9 3.49 -2.95 2.74; H10 4.22 -3.75 2.52; C11 2.20 -3.36 2.79; H12 2.04 -4.42 2.55; C13 0.95 -2.68 3.24; H14 0.27 -2.55 2.37; H15 0.42 -3.42 3.87; C16 1.03 -1.37 4.03; H17 0.06 -1.25 4.54; H18 1.78 -1.48 4.83; C19 1.27 -0.09 3.25; H20 0.61 0.75 3.54; O21 -2.04 -0.46 1.88; C22 -2.90 0.16 2.74; C23 -3.21 1.47 2.81; H24 -3.99 1.74 3.52; C25 -2.56 2.61 2.10; O26 -1.22 2.30 1.76; C27 -2.53 3.79 3.07; F28 -1.91 4.88 2.53; F29 -1.87 3.54 4.23; F30 -3.79 4.18 3.41; C31 -3.53 -0.83 3.69; F32 -2.57 -1.42 4.46; F33 -4.43 -0.27 4.53; F34 -4.17 -1.85 3.05; Cu(s) -0.49 0.07 -1.17; Al(s) -2.59 -0.68 0.14; Cu(s) 1.61 0.86 -0.15; Al(s) -0.48 2.31 0.16; Al(s) 1.06 -1.58 -0.16; Al(s) 3.72 -0.63 0.25; Al(s) -3.71 3.08 0.31"}, "run_times": ["a search for a fragment's poses with the learned potential PET-MAD (172 atoms): 3,291 s on 16 vCPUs (Intel Xeon).", "relaxations with a learned potential, and not DFT (172 atoms): 41 s on one shared H100.", "rev-vdW-DF2 relaxation of a slab, 5 runs (138 to 172 atoms): 83 to 1,475 s each on 16 vCPUs (AMD EPYC, Intel Xeon).", "rev-vdW-DF2 single point on a slab, with a search for lower electronic states, 2 runs (138 atoms): 58 to 892 s each on 16 vCPUs (AMD EPYC, Intel Xeon).", "r²SCAN+rVV10 single point on a slab, with a search for lower electronic states, 2 runs (138 to 172 atoms): 311 to 1,377 s each on 16 vCPUs (AMD EPYC, Intel Xeon).", "optB88-vdW single point on a slab, with a search for lower electronic states, 2 runs (138 to 172 atoms): 208 to 238 s each on 16 vCPUs (Intel Xeon).", "RPBE single point on a slab, with a search for lower electronic states, 2 runs (138 to 172 atoms): 132 to 166 s each on 16 vCPUs (AMD EPYC, Intel Xeon).", "a run of the DFT code that needed more memory, 2 runs (172 atoms): 932 to 1,677 s each on 16 vCPUs (AMD EPYC, Intel Xeon).", "rev-vdW-DF2 single point on a slab, with a search for lower electronic states, 2 runs (172 atoms): 366 to 991 s each on 32 vCPUs (AMD EPYC, Intel Xeon).", "rev-vdW-DF2 force constants of an adsorbate by finite differences in the DFT code, 6 runs (172 atoms): 1,113 to 1,678 s each on 16 vCPUs (AMD EPYC, Intel Xeon)."]}